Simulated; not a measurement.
{"formula": "Fr2PaPo3", "space_group": "C2/m", "property": "electric field gradients and quadrupole couplings", "method": {"name": "r²SCAN+rVV10", "program": "dft", "known_error": "In our tests on 74 crystals, none a known magnet or with a U, 83 quadrupole couplings lay typically 10% from the measured ones, but small ones can be far off, and in four salts with nearly degenerate d orbitals Fe's Mössbauer splittings were mostly 1.6 to 3 times too large."}, "notes": ["The gradients are for atoms at rest. Vzz is the tensor's principal value of largest size. A site's number counts its element's sites in the structure's order.", "Spin–orbit coupling is left out, which can move the gradients at and beside Pa and Po. In our tests it moved some heavy elements' by next to nothing, and Bi's in Bi₂Se₃ by over half.", "The gradients are those of the magnetic state, whose order, uneven filling of the orbitals or slight distortion can give a site a gradient or an asymmetry that the structure's symmetry forbids. Where it makes a site's atoms differ, the largest is given.", "The remaining notes are on the crystal's structure and ground state.", "Nearly all the compounds of Fr and Po from which the hull is built are copies of like elements' compounds, so a missing competing phase is likelier than usual.", "Few compounds of Pa have been made, so a missing competing phase is likelier than usual.", "A partly filled 5f shell has several states in r²SCAN, and a calculation can end in one that is up to 0.1 eV per atom above the lowest, with another gap and another ranking of the magnetic orders.", "With moments on an open 5f shell, the gap in r²SCAN+rVV10 was typically one to two thirds of HSE06's in our tests, both without spin–orbit coupling, which may narrow them.", "With spin–orbit coupling a gap in r²SCAN+rVV10 is usually too narrow, so it needn't be nearer the real one than the gap without.", "r²SCAN+rVV10 can choose the wrong magnetic order, or give one to a crystal that really has none."], "caution": "The crystal's structure or ground state is in some doubt; see the notes after the results.", "values": {"sites": {"Fr1": {"Vzz_1e21_V_per_m2": -25.7, "asymmetry": 0.43, "Vzz_axis": "at 18° to its shortest bond (to Po)"}, "Fr2": {"Vzz_1e21_V_per_m2": 15.5, "asymmetry": 0.23, "Vzz_axis": "at 64° to its shortest bond (to Po)"}, "Fr3": {"Vzz_1e21_V_per_m2": -20.6, "asymmetry": 0.14, "Vzz_axis": "at 39° to its shortest bond (to Po)"}, "Pa": {"Vzz_1e21_V_per_m2": null}, "Po1": {"Vzz_1e21_V_per_m2": -10.1, "asymmetry": 0.65}, "Po2": {"Vzz_1e21_V_per_m2": -9.98, "asymmetry": 0.26}}}, "structure": {"cell": {"a": 8.588, "b": 14.783, "c": 9.594, "beta": 107.42}, "sites": [["Fr", "2a", 0, 0, 0], ["Fr", "2d", 0, 0.5, 0.5], ["Fr", "4g", 0, 0.3553, 0], ["Pa", "4h", 0, 0.1689, 0.5], ["Po", "4i", 0.1784, 0, 0.6914], ["Po", "8j", 0.2359, 0.1945, 0.2973]], "relaxed_in": "r²SCAN+rVV10", "starting_structure": "a guess, made by putting other elements into another crystal's structure, with its cell estimated from like compounds, by learned potentials and a fit to DFT's volumes"}, "ground_state": {"method": "r²SCAN+rVV10", "program": "dft", "energy_above_hull_meV_per_atom": 0, "magnetic_order": "antiferromagnetic", "kind_of_order_is_decided_in_this_method": false}, "notes_on_the_results": {"notes": ["In 10²¹ V/m², Vzz comes out as −2.79 (asymmetry 0.26) at Pa. That isn't given as a value, since the f shell may be partly filled, and this calculation can't be relied on for which of its orbitals are filled.", "We haven't compared a gradient at Fr1, Fr2, Fr3, Po1 and Po2 with measurement, so the known error doesn't cover it.", "The remaining notes are on the crystal's structure and ground state.", "The ground state's moments on protactinium are the spins alone, without the orbital moments that spin–orbit coupling brings. The real moments on protactinium, and their order, may be quite different, or they may vanish.", "Its orders lie further apart than couplings of spins could put them, mostly by their fillings of the 5f orbitals, so the order is in doubt."]}, "run_times": {"this_property": ["r²SCAN+rVV10 single point with electric field gradients (12 atoms, 84 k-points, spin-polarised): 3.6 min on 16 vCPUs (Intel Xeon)."]}}